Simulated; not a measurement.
{"formula": "SrBiFeO4", "space_group": "P2_1/m", "property": "band gap", "method": {"name": "HSE06, without phonons or spin–orbit coupling, but for the values that name the coupling", "program": "dft", "known_error": "In our tests on 44 magnetic insulators of 3d metals, HSE06 missed the measured gap, mostly an edge of absorption, by 0.7 eV on average, and was usually too wide."}, "notes": ["Whether the gap is direct is judged in the zone of the magnetic cell, which is twice as large as the crystal's primitive cell and folds its bands.", "Excitations within a partly filled d shell can absorb light far below this gap.", "That is with the moments along c, and is only an estimate, since a magnet's band edges may be other states in the two methods.", "The remaining notes are on the crystal's structure and ground state.", "r²SCAN+U can choose the wrong magnetic order, or give one to a crystal that really has none."], "values": {"band_gap_eV": 3.74, "gap_type": "indirect", "least_direct_gap_eV": 3.82, "band_gap_with_spin_orbit_eV": 3.59, "sizes_of_the_largest_moments_within_atomic_spheres_μB": {"Fe": 3.73, "O": 0.23}}, "structure": {"cell": {"a": 6.15, "b": 5.893, "c": 7.201, "beta": 114.79}, "sites": [["Sr", "2e", 0.2186, 0.25, 0.4676], ["Bi", "2e", 0.3284, 0.25, 0.0424], ["Fe", "2e", 0.784, 0.25, 0.7933], ["O", "2e", -0.016, 0.25, 0.6635], ["O", "2e", 0.0016, 0.25, 0.0739], ["O", "4f", 0.4361, 0.504, 0.2728]], "relaxed_in": "r²SCAN+U (U = 2.5 eV on Fe)", "starting_structure": "a calculated one from the Alexandria database"}, "ground_state": {"method": "r²SCAN+U", "program": "dft", "energy_above_hull_meV_per_atom": 107, "band_gap_eV": 2.91, "band_gap_with_spin_orbit_eV": 2.76, "magnetic_order": "antiferromagnetic"}, "notes_on_the_results": {"notes": ["The gap with spin–orbit coupling is HSE06's, less the 0.15 eV that the coupling takes from the gap in r²SCAN+U on this structure."]}, "run_times": {"this_property": ["HSE06 single point with band energies (28 atoms, 18 k-points, bands at 11 k-points, spin-polarised): 1.7 min on 16 vCPUs (AMD EPYC)."]}}